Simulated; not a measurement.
{"formula": "Ag3TeS4", "space_group": "I-42m", "property": "optical response and colour of a metal", "method": {"name": "r²SCAN+rVV10", "program": "dft", "known_error": "In our tests on 21 metals, its reflectance near 633 nm missed the measured one by 4 percentage points in the median, but by 19 to 28 in copper, TiN and AuAl₂, and in an earlier test by 38 in VN."}, "notes": ["The spectrum is that of independent particles, without local fields or spin–orbit coupling. The free electrons' damping isn't calculated, but taken as 0.1 eV. The transitions between bands are smeared by 0.1 eV, and their lifetimes, which would smooth peaks and dips, are left out.", "A reflectance is a flat surface's at normal incidence, and the colour is that of its mirror reflection in daylight. They and ε are means over polarisations. The film is free-standing and has that mean ε, and the sunlight is AM1.5G. The sphere is far smaller than the wavelength, and a value for a range is a mean over photon energy. The dip is the lowest clear local minimum from 390 to 750 nm, and its place is only rough.", "r²SCAN+rVV10 puts the filled d bands of Ag too high, so any transitions from them begin too low, in a true metal by some tenths of an eV.", "The lowest plasmon is taken as the first energy at which ε₁ rises through zero with an ε₂ under 2, or under 5 if that zero is sharp. The strongest peak of energy loss can lie far higher. Over 8 eV ε₁ often grazes zero, so the plasmon can be many eV wide, and another zero could have counted. Its energy hasn't been tested against measurement."], "values": {"unscreened_plasma_energy_of_free_electrons_eV": 1.86, "least_unscreened_plasma_energy_over_polarisations_eV": 1.26, "polarisation_of_plasmon_and_onset": "across c", "lowest_plasmon_eV": 14.73, "interband_onset_eV": null, "reflectance_percent": {"450 nm": 32, "550 nm": 34, "633 nm": 32, "650 nm": 33}, "permittivity_at_633_nm": {"ε1": 7.9, "ε2": 7.7}, "dip_in_reflectance": {"wavelength_nm": 600, "reflectance_percent": 32}, "interband_ε2": {"0.5 eV": 8.0, "0.75 eV": 7.0, "1 eV": 2.3, "1.25 eV": 2.7, "1.5 eV": 3.3, "2 eV": 7.4, "3 eV": 7.1, "5 eV": 3.5}, "colour_CIELAB": {"L*": 65, "a*": -6, "b*": 2, "C*": 6}, "sunlight_absorbed_by_an_opaque_piece_percent": 69, "daylight_through_a_10_nm_film_percent": 43, "width_of_hyperbolic_range_eV": 0.0, "absorption_of_a_small_sphere_in_water_um2_per_um3": {"400 to 700 nm": 14, "700 to 1350 nm": 3.2}, "mean_interband_ε2_from_800_to_2500_nm": 4.4}, "structure": {"cell": {"a": 5.851, "c": 11.318}, "sites": [["Ag", "2a", 0, 0, 0], ["Ag", "4d", 0, 0.5, 0.25], ["Te", "2b", 0, 0, 0.5], ["S", "8i", 0.2473, 0.2473, 0.3753]], "relaxed_in": "r²SCAN+rVV10", "starting_structure": "a calculated one from the Alexandria database"}, "ground_state": {"method": "r²SCAN+rVV10", "program": "dft", "energy_above_hull_meV_per_atom": 143, "magnetic_order": "none"}, "notes_on_the_results": {"notes": ["The free electrons' plasma energy is 1.86 eV (2.1 across c and 1.3 along c). The plasmon is given for light polarised across c, where the crystal conducts best. That polarisation's ε₁ first rises through zero at 0.73 eV, but with an ε₂ of 7.3 that is too damped to count as a plasmon. The lowest zero that is sharp, or has little loss, is the plasmon at 14.73 eV.", "Up to 8 eV, the mean ε₂ of the transitions between bands has local peaks of 8.8 at 0.6 eV, 11 at 2.4 eV, 6.9 at 6.7 eV and 7.4 at 7.6 eV. For light polarised across c, the ε₂ of the transitions between bands is already over 1 at 0.3 eV, the lowest energy that is looked at, so no onset is given. A clear window, in which it stays under 1 just above the plasmon, is looked for only where the plasmon lies under 5 eV.", "At 633 nm, depending on the polarisation, it reflects 33% across c and 30% along c, a contrast of 3 points.", "Between 0.5 and 5 eV, a small sphere of it in water absorbs with its most prominent peak at 3.77 eV, where its cross-section for each volume is 41 μm² per μm³ and ε is 1.3 + 5.3i for the polarisation that absorbs most. The sphere's plasmon needs ε₁ near −3.5 and a small ε₂.", "From 0.3 eV, the lowest energy that is looked at, to 0.72 eV, ε₁ is negative for one polarisation and positive for another, and that is the widest of several such stretches. But to count as hyperbolic it has to be larger in size than ε₂ in both, and no such range is 0.05 eV wide. Within that stretch it comes nearest at 0.37 eV, where ε is −13 + 12i across c and 8.2 + 8.3i along c."]}, "run_times": {"this_property": ["r²SCAN+rVV10 single point with independent-particle optics (8 atoms, 392 k-points, 196-point k-mesh for the optics, 104 bands, k·p interpolation between the k-points): 58 s on 4 vCPUs (AMD EPYC)."]}}